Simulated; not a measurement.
{"formula": "Co6Al5Ge", "space_group": "Cmmm", "property": "relaxed structure and formation energy", "method": {"name": "r²SCAN", "program": "dft", "known_error": "On magnetic metals in our tests, it missed measured formation enthalpies by 0.08 eV per atom and volumes by 2% on average. Its competing phases and elements may have used one too. Put on one zero, their energies agreed within 0.13 meV per atom in nine of ten, but about one magnetic run in fifty ended in another state."}, "notes": ["A learned potential took the relaxation's first steps, and DFT finished it. No distortion of lower symmetry was looked for, except any that an order of spins or orbitals brings, so the crystal may be unstable against one.", "The hull is built from a list of measured and predicted phases of these elements, in the same method. Most of those were relaxed by a learned potential and then loosely by DFT, which in a few left the potential's cell as it was.", "In our tests the cohesive energies of 22 transition metals missed by 0.4 eV per atom on average, and a compound carries its elements' errors in proportion.", "The states at the Fermi level are averaged over about 0.1 eV.", "A label such as Co1 counts that element's sites, in the structure's order.", "The formation energy is relative to ferromagnetic fcc Co (lower in r²SCAN than its usual form), fcc Al and diamond Ge.", "Our list of phases has no other structure of this formula, so none was compared.", "r²SCAN puts the magnetic metals Cr, Fe and Co too low in energy beside many of their compounds, so one that has been made can seem unstable, most of all where that element is among its competing phases. In our tests, the formation energies of CoSb, Co₂P, Zr₂Co, HfCo₂, FeGe, FeSi and Cr₃Si lay about 0.1 to 0.2 eV per atom above measured ones, but those of Pt's alloys with Cr or Fe (CrPt₃, FePt, FePt₃ and Fe₃Pt) lay about as far below.", "r²SCAN can give a metal moments that are too large, or that the real one lacks, and can choose the wrong order."], "caution": "Some of these results are doubtful; see the notes after them.", "structure": {"cell": {"a": 3.999, "b": 12, "c": 5.723}, "sites": [["Co", "4k", 0, 0, 0.2547], ["Co", "8n", 0, 0.3354, 0.2516], ["Al", "2b", 0.5, 0, 0], ["Al", "4i", 0, 0.1671, 0], ["Al", "4j", 0, 0.1699, 0.5], ["Ge", "2c", 0.5, 0, 0.5]], "relaxed_in": "r²SCAN", "before_relaxation": {"source": "a calculated one from the Alexandria database", "space_group": "Cmmm", "cell": {"a": 4.049, "b": 12.161, "c": 5.695}, "sites": [["Co", "4k", 0, 0, 0.255], ["Co", "8n", 0, 0.3355, 0.2513], ["Al", "2b", 0.5, 0, 0], ["Al", "4i", 0, 0.1671, 0], ["Al", "4j", 0, 0.1702, 0.5], ["Ge", "2c", 0.5, 0, 0.5]]}}, "values": {"formation_energy_eV_per_atom": -0.456, "energy_above_hull_meV_per_atom": 9, "cohesive_energy_eV_per_atom": 4.64, "band_gap_eV": 0.0, "states_at_fermi_level_per_eV_per_atom": 0.23, "unenhanced_sommerfeld_coefficient_mJ_per_K2_per_mol_of_atoms": 0.53, "density_g_per_cm3": 6.79, "volume_Å3_per_atom": 11.44, "magnetic_order": "antiferromagnetic", "kind_of_order_is_decided_in_this_method": true, "net_moment_μB_per_formula_unit": 0.0, "dimensions_of_bonding": 3, "is_polar": false, "nearest_neighbours_Å": {"Co–Ge": 2.43, "Co–Al": 2.44}, "neighbours": {"Co1": "2 Ge at 2.44 Å, 6 Al (4 at 2.47 and 2 at 2.48 Å) and 5 Co at 2.81 Å", "Co2": "1 Ge at 2.43 Å, 7 Al at 2.44 to 2.48 Å and 6 Co at 2.81 to 2.88 Å", "Al1": "8 Co (4 at 2.44 and 4 at 2.47 Å), 4 Al at 2.83 Å and 2 Ge at 2.86 Å", "Al2": "8 Co (4 at 2.46 and 4 at 2.48 Å) and 6 Al (2 at 2.82, 2 at 2.83 and 2 at 2.86 Å)", "Al3": "8 Co (2 at 2.44, 4 at 2.45 and 2 at 2.47 Å), 4 Al (2 at 2.77 and 2 at 2.86 Å) and 2 Ge at 2.86 Å", "Ge": "8 Co (4 at 2.43 and 4 at 2.44 Å) and 6 Al at 2.86 Å"}, "shortest_distances_of_other_pairs_Å": {"Ge–Ge": 4.0}, "lowest_mixture_of_other_formulas": [{"formula": "CoAl", "space_group": "Pm-3m", "share_of_atoms": 0.833, "formation_energy_eV_per_atom": -0.537, "structure_is_from": "the Materials Project"}, {"formula": "CoGe", "space_group": "Pnma", "share_of_atoms": 0.167, "formation_energy_eV_per_atom": -0.104, "structure_is_by_analogy": true}], "energy_above_that_mixture_meV_per_atom": 9}, "notes_on_the_results": {"notes": ["The relaxed crystal is itself among the listed phases, one from Alexandria.", "In its magnetic order, a distortion strains the crystal by up to 1.3%, which is averaged out in the structure that is given."]}, "run_times": {"relaxation_and_ground_state": ["The learned potential PET-OMat, first guess at the structure, which DFT may not use (12 atoms): 10 s on 4 vCPUs (AMD EPYC).", "r²SCAN single point, 2 runs (12 atoms): 8 s (72 k-points, spin-polarised) and 17 s (320 k-points, light settings) on 4 vCPUs (AMD EPYC).", "r²SCAN single point, 26 runs (spin-polarised): from 8 s (12 atoms, 320 k-points, light settings) to 45 s (24 atoms, 210 k-points, light settings) on 16 vCPUs, summing to 7.5 min.", "r²SCAN relaxation (12 atoms, 270 k-points, spin-polarised, 6 steps): 4 s on one H100 GPU.", "r²SCAN relaxation, 3 runs (spin-polarised): from 20 s (12 atoms, 270 k-points, 6 steps) to 32 s (24 atoms, 150 k-points, 5 steps) on 16 vCPUs (AMD EPYC), summing to 75 s.", "r²SCAN single point, 18 runs (spin-polarised, light settings): from 20 s to 3.8 min (both of those: 24 atoms, 160 k-points) on 16 vCPUs, summing to 24 min.", "r²SCAN single point with band energies (24 atoms, 336 k-points, bands at 256 k-points, spin-polarised): 72 s on 16 vCPUs (AMD EPYC).", "Together these used 9.0 vCPU-hours and 4 s of an H100."]}}